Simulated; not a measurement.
{"formula": "V4ZnGeN2", "space_group": "P-6m2", "property": "magnetic moments under pressure", "method": {"name": "r²SCAN, from cells of slightly less and more volume with the shape and atoms relaxed, at 0 K", "program": "dft", "known_error": "In our tests of r²SCAN on three strongly magnetic metals, the net moment's fall with pressure was within 12% of the measured one in two of them, but three times too small in YFe₂, and in 29 crystals whose d ln m/d ln V was 1 or more, another meta-GGA found no magnetic order in half, and typically differed by a factor of two in the rest."}, "caution": "The crystal's structure or ground state is in some doubt; see the notes after the results.", "values": {"log_moment_slope_with_log_volume": 7.62, "hydrostatic_bulk_modulus_GPa": 119}, "structure": {"cell": {"a": 2.946, "c": 12.542}, "sites": [["V", "2g", 0, 0, 0.3389], ["V", "2h", "1/3", "2/3", 0.1707], ["Zn", "1a", 0, 0, 0], ["Ge", "1d", "1/3", "2/3", 0.5], ["N", "2i", "2/3", "1/3", 0.2535]], "relaxed_in": "r²SCAN", "starting_structure": "a calculated one from the Open Quantum Materials Database"}, "ground_state": {"method": "r²SCAN", "program": "dft", "energy_above_hull_meV_per_atom": 83, "magnetic_order": "antiferromagnetic"}, "notes_on_the_results": {"notes": ["With 0.5% less and more volume (steps of 0.005 in ln V), and the shape and atoms relaxed, in the same magnetic order, the pressure changes by +0.606 and −0.587 GPa, which is a bulk modulus of 119 GPa. Each 1% of volume changes a by 0.39% and c by 0.23%.", "The integral of the spin density's size, which is 0.57 μB per atom, changes by −3.86% when squeezed and by +3.77% when stretched, so d ln m/d ln V is 7.62.", "The usual steps of 2%, with a looser tolerance on the forces, were set aside, since their modulus differed from the one that their energies imply. The cause may be numerical, but these results may also hold only for small changes of volume.", "Its elastic constants, which are themselves uncertain, give a hydrostatic bulk modulus that differs by over 5%, so the modulus and any slopes are rough.", "The three cells that give the values were all relaxed in the DFT code. The run times, inputs and messages also cover those of the larger steps.", "The remaining notes are on the crystal's structure and ground state.", "DFT often gives a metal weak moments that the real one lacks, so this one's may not be real."]}, "run_times": {"this_property": ["r²SCAN relaxation in a fixed cell, 5 runs (16 atoms, 578 k-points, spin-polarised): from 57 s (4 steps) to 1.8 min (3 steps) on 16 vCPUs, summing to 7.1 min.", "r²SCAN relaxation in a fixed cell, 5 runs (16 atoms, 578 k-points, spin-polarised): from 2.8 min (1 step) to 8.9 min (3 steps) on 4 vCPUs (Intel Xeon), summing to 28 min.", "Together these used 3.8 vCPU-hours."]}}